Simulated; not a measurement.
{"conductor": "Mo (bcc)", "boundary": "Σ19 (116)[1-10] symmetric tilt boundary", "disorientation_deg": 26.5, "guest": "H", "series": ["The resistance that guests add to the Σ19 (116)[1-10] symmetric tilt boundary of Mo (bcc)", "The resistance that H adds to conductors' grain boundaries"], "method": "Landauer transmission at zero bias between two semi-infinite perfect crystals, from plane-wave PAW DFT in our DFT code, in r²SCAN, PBEsol and LAK (the meta-GGA of Lebeda, Aschebrock and Kümmel), all on one structure. The junction's potential comes from a slab of 98 atoms, with about 15 Å or more of each crystal, k-points that span 38 Å or more, a Gaussian smearing of 0.1 eV and no search for lower electronic states. Each crystal's potential comes from a bulk run of its own. The plane waves fade out smoothly around 510 eV in r²SCAN, 480 eV in PBEsol and 570 eV in LAK. The conductance per area, G, is averaged over the electrons' energies at 300 K, with the atoms at rest, and is summed over 961 inequivalent k-points in r²SCAN, which the program refined. With G₁ and G₂ the perfect crystals' ballistic conductances, the specific resistance is 1/G − (1/G₁ + 1/G₂)/2, a formula that takes the arriving electrons' directions to be randomised. 1 fΩ m² is 10⁻¹⁵ Ω m². Those sizes and methods are of the cell with 3.27 guests per nm². The clean boundary has the same cutoffs, in its own repeat.", "structure_found_by": "The clean boundary is flat, ordered and at 0 K. 2,052 trials on interatomic potentials, ranked by the learned potential PET-MAD, proposed its forms. r²SCAN relaxed the best in a periodic bicrystal, whose boundaries are about 14 Å apart, and this is the lowest that ended soundly, or the simplest that ties with it. It was then set between two perfect crystals at r²SCAN's lattice, which were held at the offset of that bicrystal's grains, and r²SCAN relaxed the 20 Å between them again, in a slab with about 7 Å or more of each. At 1.63 guests per nm², a learned potential proposed the guest's sites, r²SCAN relaxed 7 of them, and the lowest sound one was taken. Each denser cell starts from that site in a smaller repeat, with no new search, so it needn't be the lowest form at its coverage, and whether it would form wasn't calculated. Every cell was relaxed as a bicrystal with guests at one of its two boundaries, whose grains could part and slide, and then between perfect crystals as the clean one was. The guests are an ordered array, and not a random one. The dilute guest had no moment over 0.1 μB, so no cell has spin.", "tests": "On 15 ordered grain boundaries in 11 conductors, 25 Å of each crystal in the slab changed the resistance by at most 0.5%. Relaxing a region about 10 Å thicker around each of those boundaries changed its resistance by at most 2%. As a second code, SIESTA with TBtrans repeated 200 of our smaller ordered boundaries in PBEsol, on the same structures and by the same formula. Of those, 95 had a guest, and 183 were drawn at random. It gave no result on 2 more. Our DFT code's whole resistance differed from SIESTA's by a median 1.3%, and by at most 20%. In seven null tests, in which the guest was the host's own atom in a shaken supercell, the resistance came within 1.5% of the clean boundary's, and our margin for a real change is twice that. Without the refined run, what the guests add in the main method moved by a median 0.2% of the clean boundary's resistance, and by at most 3%, in 51 cells of 19 cases. A null test at copper's coherent twin was then 3.6% off, so without that run the margin is 7% at a boundary that reflects under a tenth.", "lab_check": "We found no usable measurement of what a known amount of an impurity adds to a boundary's resistance. On elemental metals' clean boundaries this method missed its lab check, as in earlier studies, since real polycrystals resisted up to several times as much.", "the_dilute_site": {"about": "In r²SCAN, PBEsol and RPBE, on r²SCAN's structures, scaled to each method's lattice, at a fixed length and at 0 K. A negative energy favours the boundary over the guest's lowest site in the bulk. In 20 tests, twice the area moved such an energy by about 0.04 eV on average (3 to 6% of the mean size), and by 0.2 eV at most. The lab check above isn't of these energies.", "sort": "an added atom", "distance_from_the_boundary's_plane_A": 0.26, "segregation_energy_eV": {"r²SCAN": -0.98, "PBEsol": -0.94, "RPBE": -0.9}}, "by_coverage": [{"guests_per_nm2": 1.63, "guests'_spacing_along_their_rows_and_between_those_A": [8.2, 7.5], "doubts": ["Some of these results are doubtful; see the notes after them."], "results": {"r²SCAN": {"specific_resistance_fOhm_m2": 0.835, "conductance_per_fOhm_m2": 0.6078, "perfect_crystal's_ballistic_conductance_per_fOhm_m2": 1.23, "percent_of_channels_reflected": 50.8, "program's_estimate_of_the_k_sum's_error_in_the_conductance_percent": 0.7}, "PBEsol": {"specific_resistance_fOhm_m2": 0.81, "conductance_per_fOhm_m2": 0.6264, "perfect_crystal's_ballistic_conductance_per_fOhm_m2": 1.27, "percent_of_channels_reflected": 50.7, "program's_estimate_of_the_k_sum's_error_in_the_conductance_percent": 0.8}, "LAK": {"specific_resistance_fOhm_m2": 0.871, "conductance_per_fOhm_m2": 0.5845, "perfect_crystal's_ballistic_conductance_per_fOhm_m2": 1.19, "percent_of_channels_reflected": 50.9, "program's_estimate_of_the_k_sum's_error_in_the_conductance_percent": 0.8}}, "clean_boundary's_specific_resistance_fOhm_m2": {"r²SCAN": 0.851, "PBEsol": 0.82, "LAK": 0.897}, "added_resistance_fOhm_m2": {"r²SCAN": -0.016, "PBEsol": -0.01, "LAK": -0.026}, "added_as_percent_of_the_clean": {"r²SCAN": -2, "PBEsol": -1, "LAK": -3}, "agreement": "The change is within our margin of 3% in every method.", "in_r²SCAN": {"guest's_neighbours_within_1.25_times_its_shortest_bonds_A": {"Mo": [1.95, 1.95, 1.95, 1.96]}, "widening_over_the_clean_boundary_A": 0.05, "grains'_slide_from_the_start_A": 0.32, "largest_change_in_a_distance_under_3.5_A_from_the_start_A": 0.16, "guest's_Bader_charge_e": -0.54}, "notes_on_the_results": {"doubts": ["In r²SCAN and PBEsol and LAK this cell or the clean one lacks the second, refined self-consistent run, so their difference is less sure."]}}, {"guests_per_nm2": 3.27, "guests'_spacing_along_their_rows_and_between_those_A": [4.5, 6.9], "doubts": ["Some of these results are doubtful; see the notes after them."], "results": {"r²SCAN": {"specific_resistance_fOhm_m2": 0.814, "conductance_per_fOhm_m2": 0.617, "perfect_crystal's_ballistic_conductance_per_fOhm_m2": 1.24, "percent_of_channels_reflected": 50.2, "program's_estimate_of_the_k_sum's_error_in_the_conductance_percent": 0.7}, "PBEsol": {"specific_resistance_fOhm_m2": 0.79, "conductance_per_fOhm_m2": 0.6352, "perfect_crystal's_ballistic_conductance_per_fOhm_m2": 1.27, "percent_of_channels_reflected": 50.2, "program's_estimate_of_the_k_sum's_error_in_the_conductance_percent": 0.7}, "LAK": {"specific_resistance_fOhm_m2": 0.85, "conductance_per_fOhm_m2": 0.5928, "perfect_crystal's_ballistic_conductance_per_fOhm_m2": 1.2, "percent_of_channels_reflected": 50.4, "program's_estimate_of_the_k_sum's_error_in_the_conductance_percent": 0.8}}, "clean_boundary's_specific_resistance_fOhm_m2": {"r²SCAN": 0.851, "PBEsol": 0.82, "LAK": 0.897}, "added_resistance_fOhm_m2": {"r²SCAN": -0.037, "PBEsol": -0.03, "LAK": -0.046}, "added_as_percent_of_the_clean": {"r²SCAN": -4, "PBEsol": -4, "LAK": -5}, "agreement": "All 3 methods with a value have it lower the resistance, by 4% to 5%.", "in_r²SCAN": {"guest's_neighbours_within_1.25_times_its_shortest_bonds_A": {"Mo": [1.96, 1.96, 1.96, 1.97]}, "widening_over_the_clean_boundary_A": 0.09, "grains'_slide_from_the_start_A": 0.28, "largest_change_in_a_distance_under_3.5_A_from_the_start_A": 0.15, "guest's_Bader_charge_e": -0.54}, "notes_on_the_results": {"doubts": ["In r²SCAN and PBEsol and LAK this cell or the clean one lacks the second, refined self-consistent run, so their difference is less sure."]}}], "the_boundary": {"about": "In r²SCAN, for the clean boundary in the periodic bicrystal. A bond joins atoms within 3.8 Å. An atom is disturbed if its neighbours lie, as a root mean square, over a tenth of the shortest bond from their places in either grain.", "lattice_constants_A": [3.151, 3.151, 3.151], "energy_J_m2": 2.155, "excess_volume_A3_per_A2": 0.3, "repeat's_area_A2": 30.6, "the_boundary's_plane_is": "no mirror or glide plane", "disturbed_atoms_per_nm2": 32.7, "net_bonds_missing_per_nm2": 13.1, "shortest_distances_A": {"bicrystal": {"Mo–Mo": 2.55}, "bulk": {"Mo–Mo": 2.73}}}, "structure_at_3.27_guests_per_nm2": {"guest's_place_among_the_atoms_between_counted_from_0": 19, "repeat_in_the_plane_A": [[4.4559, 0.0, 0.0], [0.0, 6.867, 0.0]], "lower_crystal": {"fills_the_heights_below_A": 4.004, "vectors_A": [[-4.4559, 0.0, 0.0], [0.0, -6.867, 0.0], [2.2279, 2.1685, 0.5111]], "atoms_A": [["Mo", 3.343, 3.542, 6.815]]}, "atoms_between_A": [["Mo", 1.115, 6.436, 4.26], ["Mo", 3.343, 1.739, 4.77], ["Mo", 1.115, 3.907, 5.282], ["Mo", 3.344, 6.078, 5.793], ["Mo", 1.115, 1.375, 6.303], ["Mo", 3.344, 3.537, 6.823], ["Mo", 1.116, 5.713, 7.316], ["Mo", 3.343, 1.004, 7.858], ["Mo", 1.116, 3.175, 8.356], ["Mo", 3.344, 5.354, 8.838], ["Mo", 1.116, 0.655, 9.385], ["Mo", 3.343, 2.811, 9.905], ["Mo", 1.118, 5.016, 10.325], ["Mo", 3.344, 0.29, 10.954], ["Mo", 1.115, 2.418, 11.432], ["Mo", 3.349, 4.653, 11.807], ["Mo", 1.1, 6.827, 12.508], ["Mo", 3.377, 2.091, 13.096], ["Mo", 1.129, 4.292, 13.196], ["H", 2.24, 0.717, 13.917], ["Mo", 3.364, 4.324, 14.619], ["Mo", 1.115, 2.107, 14.736], ["Mo", 3.392, 6.852, 15.328], ["Mo", 1.144, 4.683, 16.007], ["Mo", 3.376, 2.45, 16.393], ["Mo", 1.147, 0.32, 16.871], ["Mo", 3.374, 5.043, 17.498], ["Mo", 1.148, 2.839, 17.919], ["Mo", 3.376, 0.685, 18.44], ["Mo", 1.148, 5.38, 18.983], ["Mo", 3.375, 3.202, 19.47], ["Mo", 1.148, 1.032, 19.961], ["Mo", 3.376, 5.741, 20.512], ["Mo", 1.148, 3.565, 20.998], ["Mo", 3.377, 1.405, 21.52], ["Mo", 1.148, 6.104, 22.032], ["Mo", 3.376, 3.935, 22.542], ["Mo", 1.149, 1.766, 23.048], ["Mo", 3.377, 6.468, 23.569], ["Mo", 1.149, 4.293, 24.073]], "upper_crystal": {"fills_the_heights_above_A": 24.331, "vectors_A": [[4.4559, 0.0, 0.0], [0.0, 6.867, 0.0], [-2.2279, -2.1685, 0.5111]], "atoms_A": [["Mo", 1.148, 3.571, 21.009]]}}, "run_times": ["r²SCAN relaxation between two leads, in our DFT code (67 atoms): 13 s on one H200.", "r²SCAN relaxation of a bicrystal and its third vector, in our DFT code, 2 runs (108 to 109 atoms): 109 to 216 s each on 32 vCPUs (AMD EPYC).", "r²SCAN relaxation between two leads, in our DFT code, 2 runs (68 to 135 atoms): 127 to 245 s each on 32 vCPUs (AMD EPYC, Intel Xeon).", "r²SCAN transmission in our DFT code, 3 runs (97 to 195 atoms): 1,618 to 3,832 s each on 32 vCPUs (AMD EPYC, AMD EPYC 9755).", "PBEsol transmission in our DFT code, 3 runs (97 to 195 atoms): 594 to 3,612 s each on 32 vCPUs (AMD EPYC, AMD EPYC 9755).", "LAK transmission in our DFT code, 3 runs (97 to 195 atoms): 1,526 to 8,947 s each on 32 vCPUs (AMD EPYC, AMD EPYC 9755, Intel Xeon).", "r²SCAN relaxation of a bicrystal and its third vector, in our DFT code, 2 runs (54 to 55 atoms): 112 to 208 s each on 16 vCPUs (AMD EPYC 9755, Intel Xeon 6975P-C)."]}